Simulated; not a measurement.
{"material": "amorphous SiO₂/largely crystalline HfO₂ with an oxide layer of 75% Ti and 25% Ce", "family": "dipole layers between amorphous silica and largely crystalline hafnia", "design": {"dopant": "Ti", "codopant": "Ce", "share": 25}, "added_cations_1e14_per_cm2": {"Ce": 1.81, "Ti": 5.44}, "method": "Learned potentials made this structure. NEP89 quenched the two films, and PET-MAD relaxed them, and then, with every mass set to 25 u, melted the middle of the stack at 5000 K, held it at 3200 K for 4.5 ps, cooled it to 1400 K in 9 ps and then to 100 K, and relaxed it. r²SCAN at 500 eV (PAW, Γ point, dipole correction) then relaxed it for up to 12 steps, towards 0.12 eV/Å. Atoms tagged 0 stayed where the potentials put them, and those tagged 2 moved as one body. The undoped stacks' and crystalline oxides' values were calculated beforehand in the DFT code, with the same PAW files. A threshold shift is the vacuum step of a blank, which is the same stack with a layer of HfO₂, less this stack's.", "check_against_measurements": "This method missed its check: for six elements, differences between mean shifts were 0.32 V off, where 0.25 was allowed and predicting no change gives 0.44. That supports a large change's direction, and not its size. The other quantities are unchecked. No measured shift was compared for Ce. Measured with Ti alone, in other stacks: about +0.25 V for 1 nm of its oxide (Maeng et al., Applied Physics Letters 96, 082905, 2010).", "limits": "There is no silicon channel, gate metal or fixed charge, and the layer was put at the interface by hand. The potentials have no explicit long-range electrostatics. PET-MAD's energies favour large dipoles more than r²SCAN's do, so it probably exaggerates differences between layers. The slab's free faces can set its gap. The melt's height is fixed by an assumed volume for each oxide, which the added thickness mostly repeats.", "note": "This is one small glass. Its step scatters from glass to glass by 0.6 to 1.2 V, depending on the layer, so only the mean of many is a prediction. A state's shares are as the DFT code divides it among the atoms, and another division would give other shares.", "zero_of_the_shifts": "The blank only adds HfO₂ to HfO₂, which should shift nothing, yet its vacuum step lies 0.26 ± 0.05 V from that of the stack with no layer, for an unknown cause. So the zero of these shifts is unsure by about that much, and those from the blank were mostly more negative than the measured ones.", "threshold_shift_of_all_cells_V": {"mean": -0.278, "standard_error": 0.061, "cells": 122, "mean_from_the_stack_with_no_layer": -0.015}, "r2SCAN": {"vacuum_step_hafnia_less_silica_eV": -0.661, "slab_gap_eV": 1.025, "highest_filled_state_shares": {"O": 0.94, "Si": 0.0, "Hf": 0.05, "Ti": 0.0, "Ce": 0.0}, "lowest_empty_state_shares": {"O": 0.05, "Si": 0.0, "Hf": 0.0, "Ti": 0.0, "Ce": 0.95}, "threshold_shift_V": -0.691, "largest_force_left_eV_per_angstrom": 0.371, "dopants": {"Ce": {"effective_coordination_number": 6.0, "oxygen_bond_angstrom": 2.311, "share_of_its_oxygens_on_Si": 0.42, "share_of_its_oxygens_on_Hf": 0.75}, "Ti": {"effective_coordination_number": 4.11, "oxygen_bond_angstrom": 1.847, "share_of_its_oxygens_on_Si": 0.24, "share_of_its_oxygens_on_Hf": 0.57}}, "Si_O_Si_bridges": 40, "oxygens_on_one_Si": 16, "O_O_bonds": 0}, "structure_from_the_learned_potentials": {"cell_angstrom": [10.5, 10.5, 29.0], "elements": "O O O O Si O O Si O Si O Si O O O O O Si Si O O Si Si Si O Si O O O Si O O O Si Si O O O Si O Si O O Si O Si O O Si O O O O O Si O O O O O O Si O Si Si O O O Si O O Si O O Hf O O O O O Hf O Hf Hf O O O Hf Hf O Hf Hf O O Hf Hf O O O O O O O O O Hf O O Hf Hf O O O O O O O Hf O O O Hf Hf Hf O Hf Hf O O O Hf O O O Hf O O O Hf O Hf O Hf O O O O O Ti Ti O Ce Ce O Ti O O O O Ti O O O Ti Ti O O O", "tags": "111010101100111010101010011111110101000001110000000000011001110011110001112212122212112122222111111122121221212212112121112111222212211221112122111111111111111111111111", "positions_angstrom": [[0.716, 6.619, 9.687], [8.01, 8.386, 9.685], [10.27, 2.371, 12.072], [5.884, 2.443, 5.534], [3.875, 1.866, 13.153], [0.564, 1.267, 5.449], [8.027, 3.462, 11.697], [8.22, 1.629, 8.334], [8.745, 5.96, 9.301], [4.265, 5.22, 10.316], [4.979, 0.571, 7.299], [3.121, 4.092, 7.717], [8.587, 1.696, 15.584], [0.131, 9.164, 9.587], [2.432, 2.276, 12.484], [8.508, 2.124, 5.294], [8.685, 10.476, 11.095], [9.2, 8.319, 5.911], [1.224, 8.068, 9.06], [8.0, 7.351, 5.305], [5.821, 1.249, 9.721], [5.835, 0.018, 8.552], [9.266, 9.097, 10.509], [1.862, 1.843, 8.811], [3.276, 1.653, 5.665], [4.243, 7.841, 9.093], [8.548, 2.056, 9.835], [3.18, 4.954, 9.107], [3.661, 7.053, 16.653], [2.302, 6.771, 15.804], [6.592, 5.904, 12.303], [9.549, 5.683, 11.846], [7.012, 6.582, 7.582], [10.006, 5.676, 10.277], [3.934, 6.487, 6.204], [2.764, 8.283, 9.61], [9.583, 1.3, 7.531], [5.411, 6.386, 5.509], [4.66, 1.943, 6.484], [0.157, 7.94, 5.262], [6.974, 6.236, 5.981], [2.175, 1.828, 15.744], [3.322, 1.968, 9.605], [8.375, 2.072, 17.189], [1.915, 0.639, 7.72], [9.534, 1.0, 5.927], [1.792, 3.168, 7.849], [2.84, 7.321, 5.344], [8.152, 7.243, 8.542], [7.395, 0.229, 8.146], [2.162, 9.77, 5.459], [4.149, 7.168, 7.645], [7.429, 4.682, 5.663], [3.195, 5.057, 6.429], [1.643, 8.293, 5.842], [10.269, 4.07, 10.043], [4.924, 6.694, 10.017], [9.048, 9.944, 5.66], [7.467, 2.858, 7.576], [9.691, 8.209, 11.773], [5.214, 3.891, 10.115], [9.366, 3.021, 10.898], [4.41, 3.12, 7.573], [1.981, 0.748, 6.074], [4.714, 2.362, 10.271], [1.008, 1.484, 10.142], [5.26, 9.118, 9.021], [4.495, 2.744, 14.416], [7.337, 3.072, 5.968], [9.196, 7.953, 7.514], [1.437, 8.235, 7.438], [1.122, 1.502, 11.825], [10.062, 8.781, 14.605], [0.264, 8.608, 20.105], [2.202, 0.522, 23.31], [0.449, 6.92, 23.734], [7.453, 8.437, 20.072], [2.205, 9.769, 21.726], [7.452, 3.652, 19.845], [5.703, 9.776, 21.722], [9.201, 0.523, 23.308], [5.702, 7.249, 21.923], [9.055, 10.002, 19.534], [5.702, 0.526, 23.307], [7.353, 4.047, 14.388], [0.332, 0.099, 16.317], [5.702, 1.999, 21.917], [5.614, 4.242, 19.008], [7.453, 8.363, 22.206], [7.453, 4.48, 23.679], [5.702, 5.775, 23.311], [0.454, 3.108, 22.208], [3.953, 4.48, 23.683], [0.491, 3.178, 20.136], [7.338, 7.196, 18.141], [2.012, 9.878, 19.624], [3.315, 5.857, 19.297], [2.499, 5.268, 15.17], [9.11, 8.595, 17.994], [6.364, 0.131, 15.41], [0.452, 4.478, 23.68], [9.203, 7.244, 21.913], [4.061, 3.336, 20.038], [7.455, 6.923, 23.733], [5.791, 8.73, 18.16], [7.453, 3.112, 22.205], [2.202, 7.241, 21.92], [7.009, 1.252, 13.24], [3.951, 8.361, 22.21], [9.381, 4.296, 19.528], [7.452, 9.73, 23.681], [0.451, 9.728, 23.677], [5.77, 6.254, 19.064], [2.202, 1.991, 21.919], [2.656, 0.773, 18.409], [4.017, 8.968, 20.058], [3.95, 6.921, 23.738], [4.051, 7.472, 18.503], [9.203, 1.994, 21.919], [8.923, 6.145, 18.818], [4.594, 3.907, 17.315], [2.244, 4.269, 19.568], [3.952, 3.112, 22.208], [5.775, 9.756, 13.617], [6.859, 2.619, 17.093], [1.107, 1.607, 17.527], [2.202, 5.772, 23.312], [5.702, 4.527, 21.724], [3.952, 1.671, 23.734], [3.954, 9.73, 23.683], [3.182, 3.608, 16.019], [7.451, 1.673, 23.732], [9.2, 9.772, 21.723], [2.104, 8.328, 18.415], [6.639, 2.232, 15.045], [9.203, 4.521, 21.722], [0.452, 1.67, 23.738], [0.927, 6.72, 16.688], [0.264, 7.238, 18.464], [1.059, 0.112, 12.613], [9.202, 5.774, 23.306], [8.493, 0.559, 17.787], [0.453, 8.358, 22.205], [2.204, 4.52, 21.727], [9.558, 2.963, 17.851], [7.089, 5.314, 17.131], [6.119, 9.989, 11.64], [7.169, 0.441, 19.827], [4.963, 6.286, 13.075], [7.072, 5.856, 15.463], [3.936, 0.316, 13.638], [8.495, 9.768, 15.914], [1.605, 10.062, 14.659], [7.654, 8.88, 13.758], [8.012, 4.947, 12.805], [4.839, 8.037, 13.27], [0.65, 5.591, 19.494], [3.825, 5.33, 11.866], [4.88, 2.06, 11.857], [9.09, 7.845, 13.434], [0.271, 0.499, 19.214], [8.588, 6.208, 14.208], [2.213, 8.052, 14.777], [7.13, 0.881, 11.49], [6.004, 9.641, 19.78], [5.378, 5.794, 14.762], [1.905, 3.527, 17.68], [7.385, 7.628, 16.151]]}, "structure_after_r2SCAN": {"cell_angstrom": [10.5, 10.5, 29.0], "elements": "O O O O Si O O Si O Si O Si O O O O O Si Si O O Si Si Si O Si O O O Si O O O Si Si O O O Si O Si O O Si O Si O O Si O O O O O Si O O O O O O Si O Si Si O O O Si O O Si O O Hf O O O O O Hf O Hf Hf O O O Hf Hf O Hf Hf O O Hf Hf O O O O O O O O O Hf O O Hf Hf O O O O O O O Hf O O O Hf Hf Hf O Hf Hf O O O Hf O O O Hf O O O Hf O Hf O Hf O O O O O Ti Ti O Ce Ce O Ti O O O O Ti O O O Ti Ti O O O", "tags": "111010101100111010101010011111110101000001110000000000011001110011110001112212122212112122222111111122121221212212112121112111222212211221112122111111111111111111111111", "positions_angstrom": [[0.631, 6.726, 9.783], [7.968, 8.39, 9.666], [10.241, 2.289, 12.092], [5.884, 2.443, 5.534], [3.801, 1.608, 13.044], [0.564, 1.267, 5.449], [8.006, 3.382, 11.689], [8.22, 1.629, 8.334], [8.724, 5.953, 9.306], [4.199, 5.212, 10.336], [4.979, 0.571, 7.299], [3.121, 4.092, 7.717], [8.372, 1.428, 15.556], [0.066, 9.248, 9.555], [2.398, 2.122, 12.411], [8.508, 2.124, 5.294], [8.487, 10.553, 10.987], [9.2, 8.319, 5.911], [1.17, 8.128, 9.07], [8.0, 7.351, 5.305], [5.837, 1.241, 9.721], [5.835, 0.018, 8.552], [9.182, 9.186, 10.47], [1.862, 1.843, 8.811], [3.276, 1.653, 5.665], [4.201, 7.848, 9.097], [8.704, 2.163, 9.732], [3.156, 4.944, 9.102], [3.483, 6.514, 16.572], [2.14, 6.379, 15.663], [6.352, 5.69, 12.355], [9.293, 5.904, 11.914], [7.012, 6.582, 7.582], [9.921, 5.778, 10.388], [3.934, 6.487, 6.204], [2.724, 8.319, 9.605], [9.583, 1.3, 7.531], [5.411, 6.386, 5.509], [4.66, 1.943, 6.484], [0.157, 7.94, 5.262], [6.974, 6.236, 5.981], [2.05, 1.491, 15.598], [3.321, 1.933, 9.591], [8.381, 1.706, 17.172], [1.915, 0.639, 7.72], [9.534, 1.0, 5.927], [1.792, 3.168, 7.849], [2.84, 7.321, 5.344], [8.152, 7.243, 8.542], [7.395, 0.229, 8.146], [2.162, 9.77, 5.459], [4.149, 7.168, 7.645], [7.429, 4.682, 5.663], [3.195, 5.057, 6.429], [1.643, 8.293, 5.842], [10.302, 4.194, 10.3], [4.841, 6.694, 10.049], [9.048, 9.944, 5.66], [7.467, 2.858, 7.576], [9.606, 8.375, 11.776], [5.171, 3.88, 10.17], [9.38, 3.005, 10.923], [4.41, 3.12, 7.573], [1.981, 0.748, 6.074], [4.704, 2.343, 10.249], [0.983, 1.482, 10.117], [5.228, 9.125, 9.012], [4.376, 2.463, 14.304], [7.337, 3.072, 5.968], [9.196, 7.953, 7.514], [1.437, 8.235, 7.438], [1.057, 1.4, 11.789], [9.955, 8.425, 14.513], [0.256, 8.205, 19.981], [2.194, 0.118, 23.192], [0.441, 6.517, 23.617], [7.413, 8.018, 19.956], [2.197, 9.365, 21.608], [7.476, 3.236, 19.746], [5.695, 9.372, 21.605], [9.193, 0.119, 23.19], [5.694, 6.845, 21.806], [9.047, 9.596, 19.44], [5.694, 0.122, 23.189], [7.138, 3.76, 14.362], [0.237, -0.213, 16.211], [5.694, 1.595, 21.799], [5.761, 3.651, 18.607], [7.445, 7.959, 22.088], [7.445, 4.077, 23.562], [5.694, 5.371, 23.193], [0.446, 2.704, 22.09], [3.945, 4.076, 23.565], [0.52, 2.794, 20.01], [7.253, 6.77, 18.12], [1.993, 9.487, 19.491], [3.107, 5.67, 19.356], [2.336, 4.923, 14.923], [9.074, 8.227, 17.867], [6.144, -0.105, 15.473], [0.444, 4.074, 23.562], [9.195, 6.84, 21.796], [4.139, 3.046, 19.734], [7.447, 6.519, 23.615], [5.734, 8.306, 18.077], [7.445, 2.709, 22.088], [2.194, 6.837, 21.802], [6.778, 1.063, 13.362], [3.943, 7.957, 22.092], [9.388, 3.933, 19.45], [7.444, 9.327, 23.563], [0.443, 9.324, 23.559], [5.621, 5.713, 18.771], [2.194, 1.588, 21.801], [2.622, 0.415, 18.287], [3.961, 8.572, 19.927], [3.942, 6.517, 23.62], [3.958, 7.066, 18.374], [9.195, 1.59, 21.801], [8.86, 5.803, 18.809], [4.746, 3.288, 16.814], [2.266, 3.938, 19.49], [3.944, 2.708, 22.09], [5.676, 9.531, 13.672], [6.858, 2.236, 17.33], [1.074, 1.287, 17.472], [2.194, 5.368, 23.194], [5.694, 4.123, 21.607], [3.943, 1.268, 23.616], [3.945, 9.326, 23.566], [3.043, 3.269, 15.82], [7.443, 1.269, 23.614], [9.192, 9.368, 21.605], [2.028, 8.026, 18.187], [6.357, 2.0, 15.234], [9.195, 4.117, 21.604], [0.444, 1.266, 23.62], [0.759, 6.32, 16.526], [0.209, 6.862, 18.335], [0.966, -0.015, 12.531], [9.194, 5.37, 23.188], [8.522, 0.183, 17.71], [0.445, 7.954, 22.088], [2.196, 4.116, 21.609], [9.604, 2.587, 17.753], [7.151, 4.857, 17.052], [5.977, 9.799, 11.672], [7.144, 0.015, 19.693], [4.746, 6.078, 13.176], [6.952, 5.538, 15.441], [3.814, 0.055, 13.492], [8.443, 9.391, 15.867], [1.495, 9.772, 14.546], [7.538, 8.593, 13.738], [7.782, 4.76, 12.865], [4.71, 7.827, 13.401], [0.602, 5.171, 19.272], [3.649, 5.254, 11.846], [4.869, 1.888, 11.807], [8.981, 7.561, 13.269], [0.247, 0.112, 19.106], [8.43, 5.937, 14.214], [2.109, 7.738, 14.728], [6.876, 0.762, 11.599], [5.954, 9.238, 19.674], [5.227, 5.503, 14.812], [1.975, 3.18, 17.577], [7.269, 7.278, 16.145]]}, "run_times": ["melt and quench of 2 cells with the learned potential PET-MAD, 64 runs (168 atoms): 2,931 to 5,860 s each on 4 vCPUs (AMD EPYC).", "r²SCAN relaxation, 128 runs (168 atoms): 215 to 11,271 s each on 16 vCPUs (AMD EPYC, Intel Xeon).", "HSE06 single point, 4 runs (168 atoms): 455 to 694 s each on 16 vCPUs (AMD EPYC)."]}